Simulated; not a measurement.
{"formula": "Ca2Pd9Bi", "space_group": "P4/mmm", "property": "electric field gradients and quadrupole couplings", "method": {"name": "r²SCAN", "program": "our DFT code", "known_error": "In our tests on 74 crystals, 83 quadrupole couplings of various elements lay typically 10% from the measured ones, and within 25% four times in five, though small ones can be far off."}, "notes": ["The gradients are for atoms at rest. Vzz is the tensor's principal value of largest size. A coupling is the size of eQVzz/h, for the isotope's tabulated quadrupole moment Q (Stone, IAEA, INDC(NDS)-0833, 2021, and for Bi arXiv:2503.19488). A site's number counts its element's sites in the structure's order. The gradients are calculated with harder PAW data than usual, which can change the gradients at elements other than Bi by about a tenth.", "Spin–orbit coupling is left out, which can move the gradients at and beside Bi. In our tests it moved some heavy elements' by next to nothing, and Bi's in Bi₂Se₃ by over half."], "caution": "Some of these results are doubtful; see the notes after them.", "values": {"sites": {"Ca": {"Vzz_1e21_V_per_m2": 0.22, "asymmetry": 0.0, "isotope": "43Ca", "quadrupole_coupling_size_MHz": 0.219, "highest_NQR_line_MHz": 0.047}, "Pd1": {"Vzz_1e21_V_per_m2": -8.71, "asymmetry": 0.0, "isotope": "105Pd", "quadrupole_coupling_size_MHz": 139, "highest_NQR_line_MHz": 41.7}, "Pd2": {"Vzz_1e21_V_per_m2": -8.81, "asymmetry": 0.3, "isotope": "105Pd", "quadrupole_coupling_size_MHz": 141, "highest_NQR_line_MHz": 41.4}, "Pd3": {"Vzz_1e21_V_per_m2": -9.03, "asymmetry": 0.0, "isotope": "105Pd", "quadrupole_coupling_size_MHz": 144, "highest_NQR_line_MHz": 43.2}, "Pd4": {"Vzz_1e21_V_per_m2": -8.44, "asymmetry": 0.12, "isotope": "105Pd", "quadrupole_coupling_size_MHz": 135, "highest_NQR_line_MHz": 40.3}, "Bi": {"Vzz_1e21_V_per_m2": -6.33, "asymmetry": 0.0, "Vzz_axis": "along c", "isotope": "209Bi", "quadrupole_coupling_size_MHz": 64.6, "highest_NQR_line_MHz": 10.8}}}, "structure": {"cell": {"a": 4.095, "c": 12.261}, "sites": [["Ca", "2g", 0, 0, 0.335], ["Pd", "1c", 0.5, 0.5, 0], ["Pd", "2e", 0, 0.5, 0.5], ["Pd", "2h", 0.5, 0.5, 0.3302], ["Pd", "4i", 0, 0.5, 0.163], ["Bi", "1a", 0, 0, 0]], "relaxed_in": "r²SCAN", "starting_structure": "a calculated one from the Alexandria database"}, "ground_state": {"method": "r²SCAN", "program": "our DFT code", "energy_above_hull_meV_per_atom": 36, "magnetic_order": "none"}, "notes_on_the_results": {"notes": ["By Löwdin's projections, Bi's p orbital along the axis of Vzz holds 1.00 electrons, and the two across it 0.96 each on average. These counts move charge from anions to cations, so they compare only between sites with like neighbours, and to about 0.03 electron. In our tests an imbalance of under 0.2 electron followed the gradient poorly.", "The gradient at Pd1, Pd2, Pd3 and Pd4 is what is left of large parts that cancel. In our repeats of gradients over 0.3 × 10²¹ V/m² that passed our other checks, our DFT code's and VASP's sizes differed by over a quarter at 3 of 36 sites of Pd and 12 of 55 of Pt.", "At Ca, Pd1, Pd2, Pd3 and Pd4, a coarser mesh of k-points may change the gradient by up to a quarter, or by 0.04 × 10²¹ V/m² where it is small."]}, "run_times": {"this_property": ["Our DFT code, r²SCAN single point with electric field gradients (12 atoms, 968 k-points, 800 eV cutoff): 39 s on 16 vCPUs (AMD EPYC).", "Our DFT code, r²SCAN single point with electric field gradients (12 atoms, 432 k-points, 800 eV cutoff): 1.8 min on 4 vCPUs (Intel Xeon).", "Our DFT code, r²SCAN single point (12 atoms, 432 k-points): 60 s on 4 vCPUs (Intel Xeon).", "Together these used 21 vCPU-minutes."]}}